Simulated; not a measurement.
{"formula": "WSeS", "space_group": "P-3m1", "property": "lattice thermal conductivity", "of": {"temperature_K": 300}, "method": {"name": "the phonons' Boltzmann equation with three-phonon, four-phonon and isotope scattering, and wave-like tunnelling between branches, on forces from r²SCAN+rVV10", "program": "Our DFT code, phono3py 4.13 and FourPhonon 1.3, with our own scripts for the force constants", "known_error": "In our test of r²SCAN+rVV10 near 300 K on 14 crystals of layers or chains, and none of molecules, it was typically a factor of 1.4 from the measured value, and mostly too high."}, "notes": ["Se and S are ordered here on sites with like surroundings, over which a real sample may mix them at random. The conductivity is the ordered model's. Scattering by disorder is left out, so the disordered alloy's may be several times lower, above all where it mixes unlike masses.", "The conductivity is a mean over directions, for the perfect lattice as it is at 0 K, whether or not that survives to this temperature.", "The force constants were fitted to the forces in 124 randomly displaced supercells, with Born charges found by perturbation theory in our DFT code with r²SCAN.", "Across weak bonds the value is the least sure: in three layered crystals, other random supercells moved it by 11 to 24%, and the ratio of the best direction to the worst by up to 37%.", "The strongest bonds set the cubic forces' share, which says little of a loosely held atom.", "The carriers' medians are weighted by the heat that each mode carries, and that of the free path needn't be the product of the other two. These medians follow whichever modes still carry the heat, so more scattering can raise them.", "The carriers' speed along a direction is only its part that way, and the figures that name no direction are of the mean.", "Branches are counted from the lowest at each wavevector.", "The phonons' mesh has 2,205 wavevectors, and a listed mode's share of the heat is that of all its equivalent wavevectors together. The modes nearest Γ also stand for the longer waves that the mesh misses, so their shares, and those of the lowest frequencies, depend on the mesh.", "The grains' walls are taken to scatter every phonon.", "Wavevectors q are in the reciprocal axes of the conventional cell.", "The values leave out spin–orbit coupling."], "caution": "The crystal's structure or ground state is in some doubt; see the notes after the results.", "structure": {"cell": {"a": 3.234, "c": 12.83}, "sites": [["W", "2d", "1/3", "2/3", 0.2402], ["Se", "2d", "1/3", "2/3", 0.6274], ["S", "2d", "1/3", "2/3", 0.879]], "relaxed_in": "r²SCAN+rVV10", "starting_structure": "a calculated one from the Materials Project"}, "values": {"conductivity_W_per_m_K": 55, "conductivity_by_axis_W_per_m_K": {"a": 81, "b": 81, "c": 2.4}, "isotopically_pure_conductivity_W_per_m_K": 59, "conductivity_in_100_nm_grains_W_per_m_K": 19, "lattice_thermal_diffusivity_mm2_per_s": 29, "isochoric_heat_capacity_MJ_per_m3_K": 1.9, "heat_carriers": {"median_free_path_nm": 200, "median_speed_km_per_s": 2.8, "median_lifetime_ps": 53, "percent_of_heat_capacity_that_carries_half_the_heat": 3.8}, "heat_carriers_along_the_best_direction": {"median_speed_km_per_s": 2.4, "median_lifetime_ps": 52, "percent_of_heat_capacity_that_carries_half_the_heat": 2.6}, "heat_carriers_along_the_worst_direction": {"median_speed_km_per_s": 1.3, "median_lifetime_ps": 130, "percent_of_heat_capacity_that_carries_half_the_heat": 0.09}, "frequency_below_which_heat_is_carried_cm-1": {"50%": 76, "90%": 117}, "percent_of_heat_by_frequency_cm-1": {"0 to 20": 2, "20 to 40": 15, "40 to 60": 17, "60 to 80": 21, "80 to 100": 22, "100 to 120": 14, "120 to 140": 6, "over 140": 3}, "percent_of_heat_by_branch": {"1": 17, "2": 17, "3": 15, "4": 18, "5": 18, "6": 14, "7 to 18": 2}, "modes_that_carry_the_most_heat": [{"branch": 4, "at": "q = (1/21, 0, 0)", "equivalent_wavevectors": 6, "frequency_cm-1": 30, "speed_km_per_s": 5.2, "lifetime_ps": 170, "percent_of_heat": 1.9}, {"branch": 4, "at": "q = (0, 1/21, 1/5)", "equivalent_wavevectors": 6, "frequency_cm-1": 31, "speed_km_per_s": 5.0, "lifetime_ps": 160, "percent_of_heat": 1.4}, {"branch": 4, "at": "q = (1/21, 0, 1/5)", "equivalent_wavevectors": 6, "frequency_cm-1": 31, "speed_km_per_s": 5.0, "lifetime_ps": 140, "percent_of_heat": 1.3}, {"branch": 5, "at": "q = (1/21, 1/21, 1/5)", "equivalent_wavevectors": 12, "frequency_cm-1": 51, "speed_km_per_s": 4.8, "lifetime_ps": 82, "percent_of_heat": 1.1}, {"branch": 5, "at": "q = (1/21, 1/21, 2/5)", "equivalent_wavevectors": 12, "frequency_cm-1": 52, "speed_km_per_s": 4.6, "lifetime_ps": 73, "percent_of_heat": 0.8}, {"branch": 2, "at": "q = (1/21, 0, 0)", "equivalent_wavevectors": 6, "frequency_cm-1": 19, "speed_km_per_s": 3.3, "lifetime_ps": 180, "percent_of_heat": 0.8}, {"branch": 5, "at": "q = (2/21, 0, 0)", "equivalent_wavevectors": 6, "frequency_cm-1": 58, "speed_km_per_s": 4.8, "lifetime_ps": 110, "percent_of_heat": 0.7}, {"branch": 5, "at": "q = (2/21, 1/21, 0)", "equivalent_wavevectors": 12, "frequency_cm-1": 75, "speed_km_per_s": 4.3, "lifetime_ps": 70, "percent_of_heat": 0.7}], "heat_capacity_weighted_anharmonic_linewidth_percent_of_frequency": 0.18, "cubic_forces_at_classical_thermal_displacements_percent_of_harmonic": 11, "four_phonon_percent_of_heat_carrying_phonons_scattering": 2, "tunnelling_percent_of_conductivity": 0}, "ground_state": {"method": "r²SCAN+rVV10", "program": "our DFT code", "energy_above_hull_meV_per_atom": 11, "magnetic_order": "none"}, "notes_on_the_results": {"notes": ["The conductivity would be 3% higher without four-phonon scattering, and 24% lower in the relaxation-time approximation.", "Our own correction for the longest sound waves, which phono3py's mesh samples poorly, gives 4% of the conductivity.", "A separate calculation of its harmonic spectrum, by frozen waves, found no imaginary mode at its own wavevectors.", "The remaining notes are on the crystal's structure and ground state.", "Only estimates put some other structures of this formula higher, so one may still be lower. They rest on stored DFT results in VASP's r²SCAN+rVV10, shifted by a fit to the scale of our DFT code's r²SCAN+rVV10. Only the shift depends on structures that a learned potential relaxed.", "At its size, the gap in r²SCAN+rVV10 is typically 20 to 40% too narrow, by our tests, and can be under half the real one."]}, "run_times": {"this_property": ["Drawing of randomly displaced supercells: 1 s on 4 vCPUs (AMD EPYC).", "Our DFT code, r²SCAN+rVV10 single point, 94 runs: from 7 s (24 atoms, 18 k-points) to 19 s (30 atoms, 20 k-points) on 16 vCPUs, summing to 17 min.", "Our DFT code, r²SCAN+rVV10 single point, 34 runs: from 11 s (18 atoms, 18 k-points) to 24 s (18 atoms, 20 k-points) on 4 vCPUs, summing to 8.9 min.", "Our DFT code, r²SCAN DFPT permittivity and Born charges with their ground state (6 atoms, 225 k-points, 225-point k-mesh for the density and further k-points of its own for the field's response): 11 s on 16 vCPUs (AMD EPYC).", "phono3py and FourPhonon, phonon Boltzmann transport with three-phonon scattering and randomly sampled four-phonon processes, after a fit of force constants to given forces (6 atoms, 2,205 three-phonon q-points): 6.6 min on 16 vCPUs (AMD EPYC).", "Together these used 7.0 vCPU-hours."]}}